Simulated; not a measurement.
{"formula": "Sr2ZnGa3", "space_group": "Fmmm", "property": "electric field gradients and quadrupole couplings", "method": {"name": "r²SCAN", "program": "dft", "known_error": "In our tests on 74 crystals, 83 quadrupole couplings of various elements lay typically 10% from the measured ones, and within 25% four times in five, though small ones can be far off."}, "notes": ["The gradients are for atoms at rest. Vzz is the tensor's principal value of largest size. A coupling is the size of eQVzz/h, for the isotope's tabulated quadrupole moment Q (Stone, IAEA, INDC(NDS)-0833, 2021). A site's number counts its element's sites in the structure's order."], "caution": "Some of these results are doubtful; see the notes after them.", "values": {"sites": {"Sr1": {"Vzz_1e21_V_per_m2": -1.42, "asymmetry": 0.35, "isotope": "87Sr", "quadrupole_coupling_size_MHz": 10.4, "highest_NQR_line_MHz": 1.72}, "Sr2": {"Vzz_1e21_V_per_m2": -1.66, "asymmetry": 0.88, "isotope": "87Sr", "quadrupole_coupling_size_MHz": 12.2, "highest_NQR_line_MHz": 1.9}, "Zn": {"Vzz_1e21_V_per_m2": 7.2, "asymmetry": 0.04, "isotope": "67Zn", "quadrupole_coupling_size_MHz": 21.2, "highest_NQR_line_MHz": 6.37}, "Ga1": {"Vzz_1e21_V_per_m2": 4.31, "asymmetry": 0.51, "Vzz_axis": "along b", "isotope": "69Ga", "quadrupole_coupling_size_MHz": 17.8, "highest_NQR_line_MHz": 9.29}, "Ga2": {"Vzz_1e21_V_per_m2": 3.84, "asymmetry": 0.43, "Vzz_axis": "along b", "isotope": "69Ga", "quadrupole_coupling_size_MHz": 15.9, "highest_NQR_line_MHz": 8.17}}}, "structure": {"cell": {"a": 8.707, "b": 9.377, "c": 15.058}, "sites": [["Sr", "8f", 0.25, 0.25, 0.25], ["Sr", "8h", 0, 0.2476, 0], ["Zn", "8i", 0, 0, 0.1669], ["Ga", "8i", 0, 0, 0.3336], ["Ga", "16n", 0.2489, 0, 0.4172]], "relaxed_in": "r²SCAN", "starting_structure": "a calculated one, made by putting other elements into a structure from the Materials Project or the Crystallography Open Database and relaxing it with the learned potential PET-OMat"}, "ground_state": {"method": "r²SCAN", "program": "dft", "energy_above_hull_meV_per_atom": 17, "magnetic_order": "none"}, "notes_on_the_results": {"notes": ["By Löwdin's projections, Ga1's p orbital along the axis of Vzz holds 0.87 electrons, and the two across it 0.83 each on average; Ga2's p orbital along the axis of Vzz holds 0.84 electrons, and the two across it 0.83 each on average. These counts move charge from anions to cations, so they compare only between sites with like neighbours, and to about 0.03 electron. In our tests an imbalance of under 0.2 electron followed the gradient poorly.", "At Sr1, Sr2 and Zn, a coarser mesh of k-points may change the gradient by up to a quarter, or by 0.04 × 10²¹ V/m² where it is small.", "Where the asymmetry is near 1, Vzz's sign and axis say little."]}, "run_times": {"this_property": ["r²SCAN single point with electric field gradients, 2 runs (12 atoms): 12 s (288 k-points) and 18 s (600 k-points) on 16 vCPUs (AMD EPYC).", "r²SCAN single point (12 atoms, 288 k-points): 16 s on 16 vCPUs (AMD EPYC).", "Together these used 12 vCPU-minutes."]}}